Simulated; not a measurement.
{"formula": "Bi6SeO12", "space_group": "R-3", "property": "vacancy", "of": {"defect": "Bi vacancy", "charge": 0}, "method": {"name": "r²SCAN supercell, relaxed in a fixed cell", "program": "dft", "known_error": "In 25 pure metals the vacancy's energy was 0.3 eV from the measured one on average and up to 1.1 eV off, and five vacancies other than O's in compounds with a gap were 0.2 to 1.1 eV too low; no alloy or metallic compound was checked, and of magnetic compounds only two oxides, whose O vacancies were 0.3 and 0.9 eV too high."}, "notes": ["Only the neutral defect was calculated, though in a crystal with a gap a charged one may cost less.", "The values leave out spin–orbit coupling.", "The remaining notes are on the crystal's structure and ground state.", "With spin–orbit coupling a gap in r²SCAN is usually too narrow, so it needn't be nearer the real one than the gap without."], "caution": "Some of these results are doubtful; see the notes after them.", "values": {"formation_energy_with_its_atom_put_in_its_element_eV": null, "element_as": null, "change_of_net_moment_muB": null}, "structure": {"cell": {"a": 10.412, "c": 9.186}, "sites": [["Bi", "18f", 0.0471, 0.2372, 0.6597], ["Se", "3a", 0, 0, 0], ["O", "18f", 0.0363, 0.161, 0.8894], ["O", "18f", 0.0399, 0.203, 0.3922]], "relaxed_in": "r²SCAN", "starting_structure": "a calculated one from the Alexandria database"}, "ground_state": {"method": "r²SCAN", "program": "dft", "energy_above_hull_meV_per_atom": 103, "magnetic_order": "none"}, "notes_on_the_results": {"notes": ["Another defect let the crystal relax to a form that is 7 meV per atom lower, so the crystal is unstable at 0 K, and these numbers are for the undistorted form.", "Its energy isn't settled. Of the 39 atoms over 5.0 Å away, it moves 1 by more than the 0.5 Å that is allowed. The largest such move is O's 0.93 Å, so the supercell may be too small for it, or the crystal unstable. In a supercell of 76 atoms that repeats every 10.4 Å, the calculation gave 4.61 eV for the vacancy, against rhombohedral Bi (space group R-3m). The cell's net moment changed by 1.00 μB. A lone vacancy's energy in this crystal may be very different, so nothing here counts as a value. A learned potential (PET-OMat) gave DFT its first guess. Eight further starting structures for DFT had a new bond between two of the vacancy's anions, or one anion moved into the empty site. One of the second kind gave the lowest form.", "The remaining notes are on the crystal's structure and ground state.", "Without spin–orbit coupling, a wide gap in r²SCAN of an oxide of Bi is typically within about 10% of the measured edge of absorption."]}, "run_times": {"this_property": ["The learned potential PET-OMat, relaxations of a supercell with a vacancy (75 atoms, 1 defect position): 94 s on 16 vCPUs (Intel Xeon).", "r²SCAN relaxation in a fixed cell, 23 runs (9 k-points): from 72 s (75 atoms, 10 steps) to 11 min (75 atoms, spin-polarised, 23 steps) on 16 vCPUs (Intel Xeon), summing to 99 min.", "r²SCAN single point, 25 runs (75 atoms, spin-polarised): from 46 s to 3.3 min (both of those: 9 k-points) on 16 vCPUs, summing to 44 min.", "r²SCAN single point, 2 runs (19 atoms): 7 s (36 k-points) and 8 s (4×4×4 k-mesh) on 4 vCPUs (AMD EPYC).", "Together these used 38 vCPU-hours.", "Its runs, timed or not, include those on the perfect crystal, but not any shared ones behind its element's energy."]}}